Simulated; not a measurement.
{"formula": "Fe5Cu", "space_group": "Cmmm", "property": "magnetic ground state among collinear orders", "method": {"name": "r²SCAN", "program": "dft", "known_error": "On metals of V to Ni other than oxides and halides in our tests, it told rightly whether a magnet has a net moment or is an antiferromagnet in 82 of 96, made strong magnets' net moments 14% too large on average, and gave moments to 13 of 22 that have no magnetic order. Its competing phases and elements may have used any of our builds. Put on one zero, their energies agreed within 0.13 meV per atom in nine of ten, but about one magnetic run in fifty ended in another state."}, "notes": ["The moments are spins alone, and a site's is that within a sphere whose radius is about 0.4 of its atom's shortest bond.", "A label such as Fe1 counts that element's sites, in the structure's order.", "Moments that are too large can reverse the polarisation's sign, as they do in iron.", "r²SCAN puts the magnetic metals Cr, Fe and Co too low in energy beside many of their compounds, so one that has been made can seem unstable, most of all where that element is among its competing phases.", "In our tests r²SCAN made most magnetic metals' net moments too large, a few by over half. A weak moment can be several times too large, and even a large one may not be real."], "caution": "Some of these results are doubtful; see the notes after them.", "structure": {"cell": {"a": 4.02, "b": 11.987, "c": 2.929}, "sites": [["Fe", "2a", 0, 0, 0], ["Fe", "4i", 0, 0.3311, 0], ["Fe", "4j", 0, 0.1649, 0.5], ["Cu", "2c", 0.5, 0, 0.5]], "relaxed_in": "r²SCAN", "starting_structure": "a calculated one from the Alexandria database"}, "values": {"magnetic_order": "ferromagnetic", "kind_of_order_is_decided_in_this_method": true, "net_moment_μB_per_formula_unit": 13.44, "magnetisation_T": 2.22, "site_moments_μB": {"Fe1": 2.85, "Fe2": 2.89, "Fe3": 2.7, "Cu": 0.12}, "spin_polarisation_at_fermi_level_percent": -67, "list_of_orders": [{"order": "parallel spins", "energy_meV_per_magnetic_atom": 0}, {"order": "spins opposed in none of the Fe1–Fe3 pairs at 2.46 Å, all of the Fe2–Fe3 pairs at 2.47 Å, none at 2.49 Å and 4/5 of the Fe2–Fe2 pairs at 4.05 Å", "energy_meV_per_magnetic_atom": 141}, {"order": "spins opposed in none of the Fe1–Fe3 pairs at 2.46 Å, none of the Fe2–Fe3 pairs at 2.47 Å, half at 2.49 Å and 2/5 of the Fe2–Fe2 pairs at 4.05 Å", "energy_meV_per_magnetic_atom": 149}, {"order": "spins opposed in all of the Fe1–Fe3 pairs at 2.46 Å, none of the Fe2–Fe3 pairs at 2.47 Å, none at 2.49 Å and none of the Fe2–Fe2 pairs at 4.05 Å", "energy_meV_per_magnetic_atom": 153}]}, "ground_state": {"method": "r²SCAN", "program": "dft", "energy_above_hull_meV_per_atom": 77}, "notes_on_the_results": {"notes": ["By their coarse meshes of k-points, the list's energies can be several meV off.", "The polarisation is averaged over about 0.1 eV, and is negative since it favours the minority spin.", "This is the lowest state found from 28 collinear starts. The list's distances and energies, per Fe, are from rougher runs with fewer k-points, on the structure relaxed from parallel spins. One opposed order ends in a cell of another shape, which differs from this one by a strain of up to 15%, and lies 122 meV per Fe above this state. That isn't a coupling of the spins. The list leaves out further states, from +152 up."]}}